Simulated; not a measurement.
{"material": "amorphous Nb₀.₇Mg₀.₃O₂.₀₅ on 4H-SiC", "family": "amorphous insulators on GaN and silicon carbide", "design": {"channel": "4H-SiC", "host": "Nb", "guest": "Mg", "share": 0.3, "nitrogen": 0}, "what": "one cell of amorphous Nb₀.₇Mg₀.₃O₂.₀₅", "formula": "Mg10Nb24O70", "method": "Quenched from the melt with the learned potential PET-MAD, which also gave the vibrations, and relaxed with its cell in r²SCAN (our DFT code). The gap with vibrations is from one snapshot, so its difference from the gap at rest is noisy. A gap is at Γ. It passes over one filled level for every 20 anions, and up to as many empty ones that are spread over fewer than ten atoms. Our DFT code is version 0.2.0, and VASP is version 6.6.1, in our patched build r10. PET-MAD gives forces in two ways, as the gradient of its energy and by a quicker direct prediction, which needn't agree with it. This cell was quenched with the gradient, and the glasses in the method's own check against measurements with the direct forces. The optical permittivity is from r²SCAN in VASP.", "check_against_measurements": {"summary": "Barriers for holes were compared with 18 photoemission values from three groups, mostly of simple oxides on GaN. A change of insulator within one group's values was 0.63 eV off, against 1.03 eV for predicting no change, but among the metal oxides alone it was hardly better than predicting no change. Barriers for electrons failed the same check (1.6 eV off, no better than no change), and oxynitrides, the interface's own dipole and the other properties are unchecked.", "properties": {"barrier for holes": {"bar": "missed, with an error in a change of 0.63 eV, where 0.5 was allowed and predicting no change gives 1.03", "least_change_taken_as_resolved": "0.65 eV"}}, "failed": {"barrier for electrons": "an error in a change of 1.63 eV, against a bar of 0.50 and 1.60 for predicting no change"}}, "known_limit": "Against 12 measured cases on GaN and SiC, ten of this method's conduction edges were within about 0.8 eV, as often high as low. MgO's was about 3 eV too low, and that of an oxide of Al and Ti 1.5 eV too high. So a change in the barrier for electrons between insulators was no better than predicting none.", "caveats": ["By our own rule, a cell is partly crystallised if its cations' strongest Bragg peak is over half a perfect crystal's. Glassy ones have 0.15 to 0.4 of it, and some lie between.", "The hybrid's gaps of these glasses can miss those of real films by about 2 eV either way. Silica's is 9.9 eV against a measured 8.9 (Afanas'ev and Stesmans, 2000), and MgO's barriers on GaN are 2.3 eV for holes and 0.1 for electrons, against a measured 1.2 and 2.8 (Supardan and colleagues, 2019)."], "quench_ps": 14.4, "partly_crystallised": false, "density_g_cm3": 4.043, "optical_permittivity_zz": 4.033, "gap_ev": {"r2scan": 3.374, "hse06": 4.405, "dielectric_dependent_pbe0": 5.151, "dielectric_dependent_pbe0_with_vibrations": 4.92}, "cations": {"Mg": {"anions_around": 5.0, "median_bond_angstrom": 2.039}, "Nb": {"anions_around": 5.5, "median_bond_angstrom": 1.965}}, "largest_force_left_ev_angstrom": 0.053, "structure_from_learned_potential": {"lattice_angstrom": [[11.424, 0.0, 0.0], [0.0, 11.424, 0.0], [0.0, 0.0, 11.424]], "sites_fractional": [["O", 0.0207, 0.1683, 0.4319], ["Mg", 0.7246, 0.8781, 0.3551], ["Nb", 0.2787, 0.7645, 0.058], ["O", 0.08, 0.413, 0.8309], ["Mg", 0.7127, 0.2731, 0.9433], ["O", 0.2239, 0.9825, 0.7843], ["O", 0.3175, 0.2756, 0.8573], ["Mg", 0.4794, 0.9304, 0.2053], ["O", 0.3492, 0.8947, 0.0978], ["O", 0.7808, 0.4482, 0.8977], ["Nb", 0.4437, 0.2098, 0.5887], ["O", 0.368, 0.665, 0.9655], ["O", 0.0232, 0.6653, 0.3812], ["O", 0.5249, 0.7138, 0.6575], ["O", 0.3809, 0.1126, 0.7005], ["Nb", 0.4583, 0.6577, 0.8167], ["O", 0.9972, 0.8478, 0.8187], ["O", 0.8823, 0.6742, 0.9738], ["Nb", 0.3515, 0.6148, 0.333], ["O", 0.9765, 0.7982, 0.1453], ["O", 0.5878, 0.1355, 0.576], ["Nb", 0.0724, 0.7691, 0.2687], ["O", 0.2048, 0.245, 0.2967], ["O", 0.9874, 0.9991, 0.0106], ["O", 0.8578, 0.7889, 0.5607], ["O", 0.3968, 0.9021, 0.5589], ["O", 0.182, 0.2337, 0.6464], ["O", 0.1355, 0.6539, 0.8198], ["O", 0.8493, 0.4237, 0.4143], ["O", 0.9656, 0.1421, 0.1913], ["Nb", 0.9414, 0.842, 0.9731], ["Nb", 0.732, 0.2119, 0.6274], ["Nb", 0.7452, 0.6031, 0.9232], ["O", 0.5905, 0.7022, 0.8901], ["O", 0.3547, 0.2212, 0.4547], ["O", 0.2483, 0.4986, 0.3215], ["O", 0.6831, 0.0996, 0.0132], ["Nb", 0.6121, 0.6771, 0.2003], ["O", 0.6154, 0.485, 0.2781], ["Nb", 0.5249, 0.4064, 0.1637], ["O", 0.748, 0.1245, 0.7749], ["O", 0.4402, 0.5843, 0.1962], ["O", 0.5465, 0.2682, 0.2831], ["O", 0.4778, 0.4295, 0.99], ["O", 0.4403, 0.3589, 0.6451], ["Nb", 0.221, 0.1621, 0.7815], ["Mg", 0.007, 0.7129, 0.5511], ["O", 0.5853, 0.2793, 0.8214], ["O", 0.8719, 0.9627, 0.3489], ["Nb", 0.893, 0.1174, 0.3398], ["Mg", 0.3792, 0.1952, 0.2769], ["O", 0.1235, 0.9025, 0.3408], ["Nb", 0.682, 0.9988, 0.8692], ["Nb", 0.0055, 0.1629, 0.0287], ["O", 0.3377, 0.7822, 0.7761], ["Nb", 0.1882, 0.5147, 0.8812], ["O", 0.7383, 0.7255, 0.2813], ["O", 0.8399, 0.3432, 0.6811], ["Nb", 0.4781, 0.7664, 0.5015], ["Nb", 0.1858, 0.3783, 0.1773], ["O", 0.8877, 0.25, 0.9618], ["O", 0.2018, 0.0526, 0.5138], ["O", 0.2984, 0.7525, 0.4273], ["O", 0.0495, 0.4313, 0.2329], ["Nb", 0.8197, 0.4728, 0.5651], ["Mg", 0.3996, 0.9432, 0.7377], ["O", 0.5706, 0.8036, 0.1194], ["O", 0.7873, 0.8884, 0.9528], ["Mg", 0.9207, 0.3659, 0.833], ["O", 0.6407, 0.3082, 0.093], ["O", 0.8169, 0.1447, 0.5181], ["Nb", 0.1623, 0.8228, 0.7742], ["Mg", 0.5477, 0.4927, 0.5892], ["O", 0.9563, 0.553, 0.5812], ["Mg", 0.0142, 0.487, 0.3908], ["Nb", 0.623, 0.1402, 0.1753], ["Nb", 0.7266, 0.7602, 0.6407], ["O", 0.1354, 0.2597, 0.0718], ["O", 0.4456, 0.5865, 0.4721], ["O", 0.759, 0.2015, 0.2908], ["O", 0.6385, 0.9981, 0.2587], ["Nb", 0.2673, 0.934, 0.4373], ["O", 0.6634, 0.3519, 0.5406], ["O", 0.6313, 0.8311, 0.4986], ["Nb", 0.4601, 0.3765, 0.8405], ["O", 0.0873, 0.1583, 0.8716], ["O", 0.6989, 0.5843, 0.5591], ["O", 0.1172, 0.3827, 0.4803], ["O", 0.1501, 0.8143, 0.9766], ["Mg", 0.6924, 0.3497, 0.3591], ["O", 0.4696, 0.1062, 0.1496], ["O", 0.7743, 0.6566, 0.7621], ["O", 0.7127, 0.8928, 0.7327], ["O", 0.333, 0.513, 0.8001], ["O", 0.5293, 0.9747, 0.8505], ["O", 0.5435, 0.5149, 0.7679], ["O", 0.1985, 0.4966, 0.0455], ["Nb", 0.1659, 0.2371, 0.4614], ["O", 0.664, 0.578, 0.0701], ["O", 0.367, 0.3524, 0.1812], ["O", 0.4973, 0.7598, 0.3308], ["O", 0.1335, 0.8054, 0.6195], ["O", 0.2169, 0.7055, 0.2086], ["O", 0.3617, 0.0014, 0.3302]]}, "structure_after_r2scan": {"lattice_angstrom": [[11.538, 0.052, -0.193], [0.052, 11.227, 0.199], [-0.193, 0.199, 11.399]], "sites_fractional": [["O", 0.0167, 0.2037, 0.4269], ["Mg", 0.7412, 0.8758, 0.3724], ["Nb", 0.2851, 0.7079, 0.0855], ["O", 0.0788, 0.4187, 0.8395], ["Mg", 0.7186, 0.2763, 0.9507], ["O", 0.2327, 0.9772, 0.7839], ["O", 0.3217, 0.2686, 0.858], ["Mg", 0.4744, 0.9261, 0.1969], ["O", 0.3414, 0.8496, 0.1133], ["O", 0.7776, 0.4496, 0.9017], ["Nb", 0.4499, 0.1989, 0.5869], ["O", 0.3406, 0.6676, 0.9397], ["O", 0.0169, 0.6715, 0.3663], ["O", 0.5325, 0.7345, 0.6688], ["O", 0.3857, 0.1095, 0.7035], ["Nb", 0.4527, 0.6511, 0.8109], ["O", 0.0283, 0.8507, 0.8458], ["O", 0.8806, 0.6714, 0.9829], ["Nb", 0.3612, 0.6092, 0.3369], ["O", 0.9337, 0.8186, 0.1625], ["O", 0.5971, 0.1305, 0.5789], ["Nb", 0.0688, 0.7654, 0.2425], ["O", 0.2087, 0.2436, 0.2928], ["O", 0.0044, 0.9969, 0.0223], ["O", 0.8398, 0.7978, 0.5473], ["O", 0.3961, 0.914, 0.5511], ["O", 0.1801, 0.2238, 0.6423], ["O", 0.1341, 0.6585, 0.8124], ["O", 0.8396, 0.4334, 0.4041], ["O", 0.9651, 0.1505, 0.1907], ["Nb", 0.9481, 0.839, 0.9911], ["Nb", 0.7405, 0.211, 0.6244], ["Nb", 0.7421, 0.6051, 0.9328], ["O", 0.5781, 0.6907, 0.8993], ["O", 0.3565, 0.2154, 0.4536], ["O", 0.3004, 0.4638, 0.3254], ["O", 0.6869, 0.1014, 0.0175], ["Nb", 0.616, 0.6782, 0.209], ["O", 0.5787, 0.4928, 0.2818], ["Nb", 0.5154, 0.4096, 0.1483], ["O", 0.7528, 0.1345, 0.7798], ["O", 0.4155, 0.6051, 0.1699], ["O", 0.5433, 0.2632, 0.2782], ["O", 0.4747, 0.4479, 0.9766], ["O", 0.4459, 0.3486, 0.6451], ["Nb", 0.2235, 0.1551, 0.7832], ["Mg", 0.9894, 0.7283, 0.5261], ["O", 0.5824, 0.2741, 0.839], ["O", 0.8812, 0.9721, 0.3595], ["Nb", 0.8962, 0.1287, 0.3397], ["Mg", 0.3807, 0.1889, 0.2718], ["O", 0.1344, 0.8934, 0.3137], ["Nb", 0.6859, 0.0046, 0.8729], ["Nb", 0.0127, 0.1643, 0.0313], ["O", 0.3327, 0.7737, 0.7462], ["Nb", 0.1929, 0.5182, 0.8792], ["O", 0.7384, 0.7212, 0.2971], ["O", 0.8409, 0.35, 0.678], ["Nb", 0.4744, 0.7685, 0.5068], ["Nb", 0.1932, 0.3826, 0.182], ["O", 0.8923, 0.248, 0.9575], ["O", 0.1908, 0.0513, 0.4904], ["O", 0.3086, 0.7552, 0.4319], ["O", 0.0676, 0.4509, 0.2386], ["Nb", 0.8166, 0.4801, 0.5564], ["Mg", 0.407, 0.9361, 0.7332], ["O", 0.5782, 0.8092, 0.1231], ["O", 0.7971, 0.8934, 0.9476], ["Mg", 0.9188, 0.3744, 0.8335], ["O", 0.6366, 0.315, 0.0929], ["O", 0.8275, 0.1445, 0.5215], ["Nb", 0.163, 0.821, 0.7547], ["Mg", 0.5511, 0.4837, 0.5867], ["O", 0.9524, 0.5608, 0.5688], ["Mg", 0.0086, 0.4933, 0.3918], ["Nb", 0.6211, 0.1362, 0.1767], ["Nb", 0.7188, 0.7734, 0.6442], ["O", 0.133, 0.2725, 0.0718], ["O", 0.4422, 0.5908, 0.496], ["O", 0.758, 0.2072, 0.2896], ["O", 0.6403, 0.9958, 0.2657], ["Nb", 0.2666, 0.9354, 0.4213], ["O", 0.6644, 0.3519, 0.5338], ["O", 0.6224, 0.8379, 0.4947], ["Nb", 0.4572, 0.3701, 0.8349], ["O", 0.0974, 0.1573, 0.875], ["O", 0.6946, 0.5883, 0.5644], ["O", 0.135, 0.3985, 0.4767], ["O", 0.1166, 0.7546, 0.0673], ["Mg", 0.6821, 0.3529, 0.3539], ["O", 0.4707, 0.1011, 0.138], ["O", 0.7647, 0.6689, 0.7722], ["O", 0.7158, 0.9094, 0.7272], ["O", 0.3267, 0.5066, 0.7879], ["O", 0.5366, 0.9682, 0.8517], ["O", 0.5368, 0.5137, 0.7569], ["O", 0.2091, 0.5094, 0.0471], ["Nb", 0.1699, 0.2459, 0.4612], ["O", 0.668, 0.5748, 0.0828], ["O", 0.369, 0.3405, 0.1538], ["O", 0.4978, 0.7384, 0.333], ["O", 0.1135, 0.8176, 0.6042], ["O", 0.2202, 0.6698, 0.2465], ["O", 0.3638, 0.0038, 0.3174]]}, "run_times": ["r²SCAN and HSE06 on the channel's crystal in our DFT code (8 atoms): 8 s on 16 vCPUs (Intel Xeon).", "melt and quench of the insulator on the channel with PET-MAD, 10 runs (275 atoms): 616 to 1,737 s each on 16 vCPUs (AMD EPYC, Intel Xeon).", "r²SCAN relaxation of the stack in our DFT code, 10 runs (371 atoms): 213 to 599 s each on 16 vCPUs (AMD EPYC, Intel Xeon).", "melt, quench and vibrations of the glass with PET-MAD, on its energy's gradient, 6 runs (104 atoms): 3,598 to 3,818 s each on 4 vCPUs (AMD EPYC).", "r²SCAN relaxation of the glass in our DFT code, 6 runs (104 atoms): 143 to 731 s each on 16 vCPUs (AMD EPYC, Intel Xeon).", "levels of the glass in our DFT code, once with HSE06 and twice with dielectric-dependent PBE0, 6 runs (104 atoms): 203 to 387 s each on 16 vCPUs (AMD EPYC, Intel Xeon)."]}